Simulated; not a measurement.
{"material": "amorphous SiO₂/largely crystalline HfO₂ with an oxide layer of 50% Lu and 50% Yb", "family": "dipole layers between amorphous silica and largely crystalline hafnia", "design": {"dopant": "Lu", "codopant": "Yb", "share": 50}, "added_cations_1e14_per_cm2": {"Lu": 3.63, "Yb": 3.63}, "method": "Learned potentials made this structure. NEP89 quenched the two films, and PET-MAD relaxed them, and then, with every mass set to 25 u, melted the middle of the stack at 5000 K, held it at 3200 K for 4.5 ps, cooled it to 1400 K in 9 ps and then to 100 K, and relaxed it. r²SCAN in VASP at 420 eV (PAW, Γ point, dipole correction) then relaxed it for up to 12 steps, towards 0.12 eV/Å. Atoms tagged 0 stayed where the potentials put them, and those tagged 2 moved as one body. A threshold shift is the vacuum step of a blank, which is the same stack with a layer of HfO₂, less this stack's. The learned potential is poor for open 4f shells, so it melted Lu in place of Yb, and only the DFT relaxation tells the two apart. There Yb is trivalent, with its 4f electrons held in the core, so their levels are left out of the gap. Our DFT code has no PAW file of Eu, Gd or Yb with 4f in the core, so VASP calculated these cells. The undoped ones are our DFT code's.", "check_against_measurements": "This method missed its check: for six elements, differences between mean shifts were 0.32 V off, where 0.25 was allowed and predicting no change gives 0.44. That supports a large change's direction, and not its size. The other quantities are unchecked. No measured shift was compared for Lu. No measured shift was compared for Yb.", "limits": "There is no silicon channel, gate metal or fixed charge, and the layer was put at the interface by hand. The potentials have no explicit long-range electrostatics. PET-MAD's energies favour large dipoles more than r²SCAN's do, so it probably exaggerates differences between layers. The slab's free faces can set its gap. The melt's height is fixed by an assumed volume for each oxide, which the added thickness mostly repeats.", "note": "This is one small glass. Its step scatters from glass to glass by 0.6 to 1.2 V, depending on the layer, so only the mean of many is a prediction. A state's shares are of its weight inside VASP's PAW spheres, and another division would give other shares.", "zero_of_the_shifts": "The blank only adds HfO₂ to HfO₂, which should shift nothing, yet its vacuum step lies 0.26 ± 0.05 V from that of the stack with no layer, for an unknown cause. So the zero of these shifts is unsure by about that much, and those from the blank were mostly more negative than the measured ones.", "threshold_shift_of_all_cells_V": {"mean": -0.288, "standard_error": 0.083, "cells": 128, "mean_from_the_stack_with_no_layer": -0.023}, "r2SCAN": {"vacuum_step_hafnia_less_silica_eV": -2.077, "slab_gap_eV": 3.876, "highest_filled_state_shares": {"O": 0.93, "Si": 0.01, "Hf": 0.05, "Lu": 0.01, "Yb": 0.0}, "lowest_empty_state_shares": {"O": 0.14, "Si": 0.0, "Hf": 0.86, "Lu": 0.0, "Yb": 0.0}, "threshold_shift_V": 0.689, "largest_force_left_eV_per_angstrom": 1.036, "dopants": {"Lu": {"effective_coordination_number": 5.15, "oxygen_bond_angstrom": 2.191, "share_of_its_oxygens_on_Si": 0.79, "share_of_its_oxygens_on_Hf": 0.42}, "Yb": {"effective_coordination_number": 5.44, "oxygen_bond_angstrom": 2.214, "share_of_its_oxygens_on_Si": 0.63, "share_of_its_oxygens_on_Hf": 0.47}}, "Si_O_Si_bridges": 37, "oxygens_on_one_Si": 23, "O_O_bonds": 0}, "structure_from_the_learned_potentials": {"cell_angstrom": [10.5, 10.5, 29.0], "elements": "O O O Si O O Si Si O O O O O O Si O O Si Si O O O Si O O Si Si Si Si O O O Si Si O O O O O O O O O Si O Si O O O O O O Si Si Si O Si O Si O Si O O Si O Si Si O O O O O O O Hf O O O Hf O O O Hf O O O O Hf Hf Hf O Hf Hf Hf O Hf Hf O Hf O Hf Hf O O O Hf Hf O O O O O Hf O O O Hf O O O Hf Hf O Hf O Hf Hf O O O O O O O O O Hf O O O O O O O O Lu O O O O O Yb O Yb O Yb Yb Lu O O O Lu Lu O", "tags": "00101011101100111000011000001111010101111000110011001100011111110000110021212221121112122211212111211121221221111212221222212111111222112222121211111111111111111111", "positions_angstrom": [[1.993, 1.491, 8.891], [4.124, 2.274, 7.494], [1.426, 8.229, 12.689], [9.264, 4.665, 5.969], [8.194, 0.906, 14.323], [5.684, 2.677, 5.462], [6.089, 10.147, 8.899], [3.834, 3.887, 11.294], [6.477, 0.937, 9.735], [8.797, 4.752, 7.524], [5.563, 8.022, 12.557], [0.876, 5.673, 9.591], [2.145, 7.383, 7.954], [10.11, 0.345, 8.646], [6.245, 5.339, 10.521], [10.302, 8.209, 16.669], [3.548, 3.372, 9.788], [0.971, 0.713, 7.883], [4.201, 2.12, 5.888], [4.209, 0.537, 5.526], [8.827, 8.846, 5.979], [7.019, 6.62, 14.37], [1.935, 8.869, 11.278], [0.707, 1.694, 6.6], [6.186, 9.282, 5.958], [2.077, 8.446, 6.721], [9.853, 7.606, 6.289], [4.667, 9.713, 6.347], [0.883, 2.015, 15.247], [5.222, 6.565, 10.352], [9.989, 7.223, 14.228], [6.609, 4.696, 9.059], [0.854, 7.152, 8.918], [1.315, 5.094, 11.046], [7.365, 2.613, 7.593], [5.4, 4.249, 11.439], [4.688, 10.034, 7.935], [1.786, 10.443, 11.409], [1.976, 6.073, 14.05], [0.959, 8.232, 10.12], [4.962, 0.42, 14.117], [10.065, 7.369, 7.915], [2.804, 2.816, 5.315], [7.881, 3.848, 8.511], [3.485, 8.451, 10.985], [6.49, 0.647, 14.711], [1.689, 9.894, 7.326], [1.978, 3.761, 7.592], [7.018, 9.402, 14.302], [7.609, 5.694, 11.262], [3.549, 8.567, 6.046], [7.71, 10.076, 7.982], [6.17, 8.012, 14.084], [0.805, 6.888, 13.365], [2.926, 2.761, 8.461], [8.186, 3.61, 5.296], [1.425, 3.113, 6.207], [5.936, 8.957, 9.999], [8.913, 1.912, 13.279], [6.662, 6.801, 18.777], [5.045, 8.035, 11.008], [3.362, 2.799, 12.397], [1.147, 3.409, 15.997], [1.286, 7.708, 17.024], [9.304, 6.249, 5.553], [7.235, 2.443, 5.971], [7.643, 9.903, 6.372], [7.726, 0.898, 5.68], [8.699, 3.247, 9.765], [2.872, 5.22, 11.408], [0.268, 4.088, 5.636], [0.856, 7.983, 5.738], [8.339, 4.718, 23.651], [2.355, 8.333, 15.98], [1.794, 2.965, 23.275], [4.08, 9.798, 17.673], [8.336, 1.218, 23.647], [0.323, 9.966, 21.89], [9.709, 8.215, 22.176], [4.027, 1.134, 19.826], [9.355, 1.35, 11.826], [0.321, 2.967, 21.888], [5.698, 4.961, 18.333], [9.045, 8.251, 19.959], [1.883, 4.86, 19.206], [3.046, 9.973, 21.692], [1.609, 2.543, 18.461], [1.795, 9.966, 23.277], [1.795, 6.464, 23.271], [7.046, 6.465, 23.279], [4.057, 1.475, 16.409], [3.172, 3.1, 19.523], [4.461, 8.218, 22.174], [3.09, 9.796, 19.461], [3.089, 8.218, 23.643], [6.823, 4.423, 14.723], [8.468, 6.344, 19.488], [4.116, 8.15, 20.079], [7.042, 2.965, 23.276], [1.31, 10.406, 19.162], [8.373, 3.009, 19.6], [0.533, 4.406, 17.718], [0.646, 1.217, 23.703], [6.272, 2.398, 14.731], [3.089, 4.715, 23.642], [9.709, 1.216, 22.176], [0.126, 1.13, 18.248], [5.898, 8.219, 23.704], [5.571, 2.965, 21.886], [1.466, 6.071, 16.804], [9.486, 1.217, 20.073], [2.169, 1.355, 14.446], [5.38, 1.047, 17.92], [3.048, 6.467, 21.688], [4.229, 6.372, 17.755], [5.574, 6.467, 21.889], [4.456, 1.215, 22.176], [0.648, 4.718, 23.701], [1.89, 7.918, 18.578], [8.297, 9.966, 21.692], [7.044, 9.966, 23.276], [9.707, 4.716, 22.176], [8.339, 8.216, 23.649], [8.909, 6.592, 15.808], [0.648, 8.213, 23.702], [3.062, 6.488, 19.472], [8.061, 10.079, 19.589], [7.692, 8.045, 16.54], [0.289, 5.891, 12.088], [6.597, 4.778, 16.646], [4.747, 3.105, 18.269], [8.296, 6.466, 21.693], [0.324, 6.465, 21.882], [5.897, 4.716, 23.7], [7.022, 1.618, 19.108], [4.287, 4.845, 20.056], [4.46, 4.716, 22.172], [5.895, 1.215, 23.702], [3.042, 2.961, 21.689], [3.088, 1.217, 23.652], [7.145, 4.554, 19.629], [8.293, 2.969, 21.692], [9.644, 4.701, 20.086], [5.575, 9.967, 21.883], [9.032, 10.385, 17.913], [8.802, 9.769, 15.948], [8.745, 4.755, 15.176], [4.683, 4.657, 14.731], [6.609, 0.332, 16.352], [4.918, 8.045, 15.21], [9.44, 5.826, 17.729], [1.436, 1.752, 12.2], [0.234, 0.847, 16.177], [4.135, 2.577, 14.539], [9.564, 2.944, 17.975], [5.772, 8.201, 17.463], [3.422, 6.288, 15.459], [3.499, 10.105, 15.505], [0.748, 3.585, 11.204], [6.294, 9.721, 18.864], [8.103, 3.3, 13.073], [8.587, 1.077, 9.797], [9.113, 4.377, 11.596], [10.42, 2.241, 13.91]]}, "structure_after_r2SCAN": {"cell_angstrom": [10.5, 10.5, 29.0], "elements": "O O O Si O O Si Si O O O O O O Si O O Si Si O O O Si O O Si Si Si Si O O O Si Si O O O O O O O O O Si O Si O O O O O O Si Si Si O Si O Si O Si O O Si O Si Si O O O O O O O Hf O O O Hf O O O Hf O O O O Hf Hf Hf O Hf Hf Hf O Hf Hf O Hf O Hf Hf O O O Hf Hf O O O O O Hf O O O Hf O O O Hf Hf O Hf O Hf Hf O O O O O O O O O Hf O O O O O O O O Lu O O O O O Yb O Yb O Yb Yb Lu O O O Lu Lu O", "tags": "00101011101100111000011000001111010101111000110011001100011111110000110021212221121112122211212111211121221221111212221222212111111222112222121211111111111111111111", "positions_angstrom": [[1.993, 1.491, 8.891], [4.124, 2.274, 7.494], [1.427, 8.182, 12.657], [9.264, 4.665, 5.969], [8.083, 0.598, 14.059], [5.684, 2.677, 5.462], [6.065, 10.095, 8.908], [3.714, 3.866, 11.294], [6.422, 0.877, 9.76], [8.797, 4.752, 7.524], [5.417, 7.737, 12.365], [0.899, 5.662, 9.536], [2.145, 7.383, 7.954], [10.11, 0.345, 8.646], [6.153, 5.242, 10.487], [10.184, 7.747, 16.456], [3.532, 3.43, 9.757], [0.971, 0.713, 7.883], [4.201, 2.12, 5.888], [4.209, 0.537, 5.526], [8.827, 8.846, 5.979], [6.749, 6.307, 14.194], [1.916, 8.798, 11.206], [0.707, 1.694, 6.6], [6.186, 9.282, 5.958], [2.077, 8.446, 6.721], [9.853, 7.606, 6.289], [4.667, 9.713, 6.347], [0.717, 1.757, 14.942], [5.117, 6.426, 10.091], [9.701, 7.419, 13.993], [6.556, 4.6, 9.051], [0.854, 7.152, 8.918], [1.182, 5.077, 11.008], [7.365, 2.613, 7.593], [5.277, 4.24, 11.504], [4.688, 10.034, 7.935], [1.874, 10.362, 11.301], [1.578, 5.956, 14.057], [0.847, 8.21, 10.128], [4.842, 0.111, 13.873], [10.065, 7.369, 7.915], [2.804, 2.816, 5.315], [7.881, 3.848, 8.511], [3.403, 8.287, 10.822], [6.383, 0.316, 14.448], [1.689, 9.894, 7.326], [1.978, 3.761, 7.592], [6.906, 9.082, 14.068], [7.478, 5.562, 11.318], [3.549, 8.567, 6.046], [7.71, 10.076, 7.982], [6.007, 7.726, 13.863], [0.59, 6.915, 13.264], [2.926, 2.761, 8.461], [8.186, 3.61, 5.296], [1.425, 3.113, 6.207], [5.909, 8.851, 9.935], [8.76, 1.628, 13.0], [6.599, 6.341, 18.384], [4.955, 7.864, 10.814], [3.195, 2.688, 12.264], [1.013, 3.096, 15.792], [1.174, 7.332, 16.837], [9.304, 6.249, 5.553], [7.235, 2.443, 5.971], [7.643, 9.903, 6.372], [7.726, 0.898, 5.68], [8.69, 3.215, 9.746], [2.733, 5.177, 11.45], [0.268, 4.088, 5.636], [0.856, 7.983, 5.738], [8.295, 4.261, 23.218], [2.228, 8.025, 15.822], [1.75, 2.508, 22.842], [4.027, 9.382, 17.344], [8.292, 0.762, 23.213], [0.279, 9.509, 21.456], [9.665, 7.758, 21.743], [3.957, 0.71, 19.458], [9.349, 1.028, 11.624], [0.277, 2.51, 21.454], [5.68, 4.512, 17.875], [8.984, 7.786, 19.555], [1.84, 4.394, 19.033], [3.002, 9.516, 21.258], [1.486, 2.161, 18.178], [1.751, 9.509, 22.844], [1.751, 6.008, 22.838], [7.002, 6.008, 22.846], [3.84, 1.06, 16.17], [3.13, 2.668, 19.132], [4.417, 7.761, 21.74], [3.015, 9.34, 19.095], [3.045, 7.761, 23.21], [6.627, 4.085, 14.363], [8.388, 5.899, 19.074], [4.085, 7.678, 19.663], [6.998, 2.508, 22.842], [1.293, 10.016, 18.65], [8.269, 2.539, 19.199], [0.443, 4.016, 17.567], [0.602, 0.76, 23.27], [6.143, 2.096, 14.504], [3.046, 4.258, 23.208], [9.665, 0.759, 21.742], [0.043, 0.73, 17.841], [5.854, 7.763, 23.27], [5.527, 2.508, 21.452], [1.489, 5.692, 16.765], [9.437, 0.769, 19.659], [1.98, 1.141, 14.099], [5.295, 0.626, 17.596], [3.004, 6.01, 21.254], [4.21, 5.91, 17.334], [5.53, 6.011, 21.456], [4.412, 0.758, 21.742], [0.604, 4.262, 23.268], [1.818, 7.534, 18.388], [8.253, 9.509, 21.259], [7.0, 9.509, 22.842], [9.663, 4.259, 21.743], [8.296, 7.759, 23.216], [8.724, 6.247, 15.504], [0.604, 7.756, 23.269], [3.027, 6.028, 19.049], [8.032, 9.626, 19.165], [7.584, 7.702, 16.233], [0.134, 5.951, 11.971], [6.905, 4.32, 16.325], [4.726, 2.699, 17.868], [8.252, 6.009, 21.26], [0.28, 6.008, 21.448], [5.853, 4.259, 23.267], [6.951, 1.176, 18.743], [4.283, 4.411, 19.638], [4.416, 4.259, 21.738], [5.851, 0.758, 23.269], [2.998, 2.505, 21.255], [3.044, 0.761, 23.218], [7.09, 4.111, 19.212], [8.249, 2.513, 21.258], [9.619, 4.254, 19.631], [5.532, 9.51, 21.45], [8.971, 9.951, 17.494], [8.754, 9.334, 15.526], [8.666, 4.689, 14.25], [4.548, 4.325, 14.708], [6.479, 0.015, 16.082], [4.734, 7.787, 14.965], [9.318, 5.364, 17.306], [1.252, 1.646, 11.956], [0.124, 0.495, 15.792], [3.972, 2.188, 14.328], [9.46, 2.521, 17.588], [5.645, 7.816, 17.178], [3.258, 6.026, 15.195], [3.372, 9.738, 15.222], [0.588, 3.59, 11.188], [6.23, 9.309, 18.565], [7.81, 2.904, 12.674], [8.519, 1.088, 9.641], [9.022, 4.355, 11.753], [10.194, 2.143, 13.69]]}, "run_times": ["melt and quench of 2 cells with the learned potential PET-MAD, 64 runs (164 atoms): 2,031 to 5,452 s each on 4 vCPUs (AMD EPYC, Intel Xeon).", "r²SCAN relaxation in VASP, 128 runs (164 atoms): 2,058 to 8,592 s each on 16 vCPUs (AMD EPYC, Intel Xeon).", "HSE06 single point in VASP, 4 runs (164 atoms): 1,301 to 2,022 s each on 16 vCPUs (AMD EPYC, Intel Xeon)."]}